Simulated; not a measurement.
{"formula": "LiMn5Br12", "space_group": "C2/m", "property": "electric field gradients and quadrupole couplings", "method": {"name": "r²SCAN+U+rVV10 (U = 1.7 eV on Mn)", "program": "dft", "known_error": "In our tests on 74 crystals, none a known magnet or with a U, 83 quadrupole couplings lay typically 10% from the measured ones, but small ones can be far off, and in four salts with nearly degenerate d orbitals Fe's Mössbauer splittings were mostly 1.6 to 3 times too large."}, "notes": ["The gradients are for atoms at rest. Vzz is the tensor's principal value of largest size. A coupling is the size of eQVzz/h, for the isotope's tabulated quadrupole moment Q (Stone, IAEA, INDC(NDS)-0833, 2021). A site's number counts its element's sites in the structure's order.", "The gradients are those of the magnetic state, whose order, uneven filling of the orbitals or slight distortion can give a site a gradient or an asymmetry that the structure's symmetry forbids. Where it makes a site's atoms differ, the largest is given. An NQR line leaves out the hyperfine field of that order, which would split it.", "The remaining notes are on the crystal's structure and ground state.", "r²SCAN+U+rVV10 can choose the wrong magnetic order, or give one to a crystal that really has none."], "caution": "Some of these results are doubtful; see the notes after them.", "structure": {"cell": {"a": 6.582, "b": 11.571, "c": 12.607, "beta": 80.89}, "sites": [["Li", "2a", 0, 0, 0], ["Mn", "2d", 0, 0.5, 0.5], ["Mn", "4g", 0, 0.3365, 0], ["Mn", "4h", 0, 0.1665, 0.5], ["Br", "4i", 0.1287, 0, 0.6232], ["Br", "4i", 0.2985, 0, 0.1211], ["Br", "8j", 0.1287, 0.3333, 0.6226], ["Br", "8j", 0.2161, 0.1707, 0.881]], "relaxed_in": "r²SCAN+U+rVV10 (U = 1.7 eV on Mn)", "starting_structure": "a guess, made by putting other elements into another crystal's structure, and relaxing or resizing it with learned potentials"}, "values": {"sites": {"Li": {"Vzz_1e21_V_per_m2": -0.03}, "Mn1": {"Vzz_1e21_V_per_m2": 0.3, "asymmetry": 0.84, "isotope": "55Mn", "quadrupole_coupling_size_MHz": 2.41, "highest_NQR_line_MHz": 0.655}, "Mn2": {"Vzz_1e21_V_per_m2": 0.68, "asymmetry": 0.17, "isotope": "55Mn", "quadrupole_coupling_size_MHz": 5.39, "highest_NQR_line_MHz": 1.61}, "Mn3": {"Vzz_1e21_V_per_m2": -0.36, "asymmetry": 0.87, "isotope": "55Mn", "quadrupole_coupling_size_MHz": 2.91, "highest_NQR_line_MHz": 0.785}, "Br1": {"Vzz_1e21_V_per_m2": -2.36, "asymmetry": 0.21, "Vzz_axis": "along c", "isotope": "79Br", "quadrupole_coupling_size_MHz": 17.6, "highest_NQR_line_MHz": 8.87}, "Br2": {"Vzz_1e21_V_per_m2": -14.4, "asymmetry": 0.31, "Vzz_axis": "towards a neighbouring Li", "isotope": "79Br", "quadrupole_coupling_size_MHz": 107, "highest_NQR_line_MHz": 54.6}, "Br3": {"Vzz_1e21_V_per_m2": -2.53, "asymmetry": 0.33, "Vzz_axis": "at 61° to its shortest bond (to Mn)", "isotope": "79Br", "quadrupole_coupling_size_MHz": 18.9, "highest_NQR_line_MHz": 9.62}, "Br4": {"Vzz_1e21_V_per_m2": 19.1, "asymmetry": 0.79, "Vzz_axis": "at 21° to its shortest bond (to Mn)", "isotope": "79Br", "quadrupole_coupling_size_MHz": 143, "highest_NQR_line_MHz": 78.5}}}, "ground_state": {"method": "r²SCAN+U+rVV10", "program": "dft", "energy_above_hull_meV_per_atom": 16, "magnetic_order": "ferromagnetic", "kind_of_order_is_decided_in_this_method": false}, "notes_on_the_results": {"notes": ["By Löwdin's projections, Br2's p orbital along the axis of Vzz holds 1.93 electrons, and the two across it 1.81 each on average; Br3's p orbital along the axis of Vzz holds 1.87 electrons, and the two across it 1.85 each on average; Br4's p orbital along the axis of Vzz holds 1.73 electrons, and the two across it 1.89 each on average. These counts move charge from anions to cations, so they compare only between sites with like neighbours, and to about 0.03 electron. In our tests an imbalance of under 0.2 electron followed the gradient poorly.", "At Li, Mn1, Mn2 and Mn3, a coarser mesh of k-points may change the gradient by up to a quarter, or by 0.04 × 10²¹ V/m² where it is small.", "At Li the asymmetry comes out as 0.05, and 7Li's coupling and highest NQR line as 0.028 and 0.014 MHz. Only Vzz is given as a value, and it shows only that the gradient is near zero, since in a metal so small a one may be mostly the k-mesh's noise.", "Where the asymmetry is near 1, Vzz's sign and axis say little.", "The remaining notes are on the crystal's structure and ground state.", "The magnetic order is undecided, since the lowest states are too close to rank with confidence.", "The electrons with a U may settle in several states, and this is the lowest that a search found in this cell.", "The ground state's Fermi level lies about 0.2 eV below a gap of about 3.1 eV, with 1 hole between them for every 18 atoms.", "The crystal comes out as a metal with its U, which suits insulators: a U favours moments, and an order of charges or orbitals that would open a gap can be missed."]}, "run_times": {"this_property": ["r²SCAN+U+rVV10 single point with electric field gradients, 2 runs (18 atoms, spin-polarised): 80 s (245 k-points) and 3.1 min (405 k-points) on 16 vCPUs.", "r²SCAN+U+rVV10 single point (18 atoms, 256 k-points, spin-polarised): 2.3 min on 16 vCPUs (Intel Xeon).", "Together these used 1.8 vCPU-hours."]}}